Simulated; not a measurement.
{"step": "POF3* → PF2O* + F*", "face": "Rh(100)", "about": "Part of a network of reactions for the thermal atomic layer deposition of Rh on itself. The slab was cut from the crystal at rev-vdW-DF2's lattice (a = 3.811 Å), and is 7.6 Å thick, with its lowest 60% of atoms held. In rev-vdW-DF2 its surface energy is 14% above that of the lowest face that was tried, (111). In rev-vdW-DF2's tests of this slab with Cl, CO and an adatom, a finer k-mesh than the energies' moved an energy of adsorption by up to 0.01 eV (0.6%), a wider cell (where the site was the same) by 0.007 eV (0.4%), and more held layers by 0.02 eV (1.1%), where the percentages are of those energies' mean size.", "method": "Plane-wave PAW DFT in our DFT code. rev-vdW-DF2 made the structures and vibrations, from starts that learned potentials proposed, and r²SCAN+rVV10, optB88-vdW and RPBE are single points on those structures. optB88-vdW is close kin to rev-vdW-DF2, so their agreement shows little, and RPBE has no dispersion, so it binds large fragments too weakly. A star marks what is adsorbed. Each fragment is alone in its cell on a clean face, where a film that grows is crowded and rough. Energies are electronic, with no zero-point energy unless they say so. The slab is Rh80, with its lowest 48 atoms held, in a cell of 1.16 nm² by 25 Å, with a dipole correction. Its k-mesh is 2×2 shifted for structures and 3×3 for energies, which are extrapolated from a Gaussian smearing of 0.2 eV. Each energy had a search for lower electronic states. rev-vdW-DF2's also tested for a magnet, and the other methods have spin only where it found one. Wavenumbers are with the slab held still, so by the reduced mass the stretch of a bond to one of its atoms is too low, by up to about half where that atom is much the lighter. Reactants and products are each at their lowest found, and apart, from runs that aren't among those timed here. Free molecules and solids were relaxed in rev-vdW-DF2 too, in cells and meshes of their own, and each method has one cutoff for them and the slab. Atoms count as bonded within 1.22 times the sum of their covalent radii plus 0.1 Å, and hollows of different stacking aren't told apart.", "search": "The learned potential PET-MAD began 18 scans and 40 guesses with the bonds half made, and refined the lowest, which it also tried at 24 other places. Another learned potential climbed from 32 copies of the lowest tops. DFT tried 3 of the lowest paths, and a lower one may exist. Moves between sites and conformers are taken to be faster than the step. One calculator jumped between all these structures, which is the likely cause of any warning on its trajectory's energy.", "known_errors": ["Against 15 barriers of small molecules on Ru, Rh, Ir and NiAl, derived from measurements (three are those of functionals that match molecular beams, one of them RPBE), the mean absolute error was 0.41 eV (46% of the mean size) in rev-vdW-DF2, 0.50 (55%) in r²SCAN+rVV10, 0.35 (39%) in optB88-vdW and 0.16 (18%) in RPBE. On average rev-vdW-DF2 put the 7 from the gas 0.56 eV (77%) too low, the 5 splittings on the surface 0.29 eV (31%) too low and the 3 recombinations 0.28 eV (22%) too high. In rev-vdW-DF2, 29 differences between them of over 0.2 eV (0.87 on average) were 58% off, and 86% had the right sign. So rev-vdW-DF2 missed our pass mark (0.2 eV and 25%, with differences under 50% off and 85% right in sign). RPBE met it. Trends between faces are barely tested. No measured case had a halogen, a precursor or a large ligand, or was on Mo or a silicide.", "A random 162 steps were searched again on PET-MAD alone, about three times as hard and from another seed. In rev-vdW-DF2 its top was over 0.1 eV lower (about 14% of a typical barrier) in 24, and that much higher in 11. Only 10 of the lower ones were converged saddles that lead to the products, and those were at most 0.5 eV lower.", "As a test of the program alone, VASP made r²SCAN+rVV10 single points on the same structures for 1099 steps of smaller fragments without spin. Its barriers differed from our DFT code's by a mean 0.004 eV (0.6% of their mean size), and by at most 0.03."], "outcome": "The top is a saddle that was converged on DFT's forces, with a negative curvature along its mode. DFT relaxations from its two sides gave the structures before and after it. Those could stop at 0.05 eV/Å, so either may be a shelf and no true minimum.", "top_above_the_reactants_eV": {"rev-vdW-DF2": 0.2, "r²SCAN+rVV10": 0.19, "optB88-vdW": 0.19, "RPBE": 0.24, "range": "0.05 eV, 24% of their mean size (0.01 eV without RPBE)"}, "top_above_the_free_molecule_eV": {"rev-vdW-DF2": -0.62, "r²SCAN+rVV10": -0.87, "optB88-vdW": -0.65, "RPBE": 0.45, "range": "1.32 eV, 204% of their mean size (0.25 eV without RPBE)", "signs": "differ, but only by RPBE's"}, "reaction_energy_eV": {"rev-vdW-DF2": -0.73, "r²SCAN+rVV10": -0.88, "optB88-vdW": -0.76, "RPBE": -0.76, "range": "0.15 eV, 19% of their mean size (0.15 eV without RPBE)", "signs": "agree"}, "rates": {"about": "By transition-state theory, at kT/h over the highest in free energy of the top and the two sides, with no tunnelling, diffusion or count of equivalent paths. Where two fragments meet, a constant is per site, and is to be multiplied by both coverages. The adsorbate's atoms vibrate harmonically on a rigid slab, with imaginary modes and those under 50 cm⁻¹ raised to that, which understates the entropy of what is loosely bound.", "°C": [200, 300, 400], "forward": {"rev-vdW-DF2_zero_point_change_to_the_top_eV": -0.03, "rev-vdW-DF2_prefactor_over_the_top_at_300_°C_per_s": "6.6e+12", "log10_rate_constant_per_s": {"rev-vdW-DF2": [11.0, 11.3, 11.6], "r²SCAN+rVV10": [11.1, 11.5, 11.7], "optB88-vdW": [11.1, 11.4, 11.7], "RPBE": [10.5, 11.0, 11.3], "range": [0.6, 0.5, 0.4], "range_without_RPBE": [0.1, 0.2, 0.1]}}, "backward": {"rev-vdW-DF2_zero_point_change_to_the_top_eV": -0.02, "rev-vdW-DF2_prefactor_over_the_top_at_300_°C_per_s": "2.8e+12", "log10_rate_constant_per_s": {"rev-vdW-DF2": [2.7, 4.4, 5.6], "r²SCAN+rVV10": [1.2, 3.2, 4.6], "optB88-vdW": [2.5, 4.2, 5.5], "RPBE": [2.0, 3.8, 5.1], "range": [1.5, 1.2, 1.0], "range_without_RPBE": [1.5, 1.2, 1.0]}}, "from_the_gas": {"about": "Of an ideal gas that is trapped at every collision, and then either leaves or takes this step, on 15 sites a nm².", "collisions_per_site_and_s_at_10_Pa": [7900.0, 7200.0, 6600.0], "log10_chance_per_collision": {"rev-vdW-DF2": [0.0, 0.0, -0.1], "r²SCAN+rVV10": [0.0, 0.0, 0.0], "optB88-vdW": [0.0, 0.0, 0.0], "RPBE": [-8.7, -7.8, -7.1], "range": [8.7, 7.8, 7.1], "range_without_RPBE": [0.0, 0.0, 0.1]}}}, "in_rev-vdW-DF2": {"apart": {"POF3*": "O to 2 Rh; P to 2 Rh", "F*": "F to 2 Rh", "PF2O*": "O to 2 Rh; P to 3 Rh"}, "along_the_path": {"before": {"eV_against_the_top_on_the_structures_mesh": -0.19, "parting_P2–F3_Å": 1.67, "bonded": "O to 2 Rh; P to 2 Rh"}, "top": {"eV_against_the_top_on_the_structures_mesh": 0.0, "parting_P2–F3_Å": 2.0, "bonded": "O to 2 Rh; P to 2 Rh"}, "after": {"eV_against_the_top_on_the_structures_mesh": -0.92, "parting_P2–F3_Å": 3.73, "bonded": "O to 2 Rh; P to 3 Rh; F to 2 Rh"}}, "at_the_top": {"bonds_to_the_slab_Å": {"O1–Rh(s)": [2.12, 2.13], "P2–Rh(s)": [2.37, 2.4]}, "own_bonds_Å": {"O1–P2": 1.67, "P2–F3": 2.0, "P2–F4": 1.59, "P2–F5": 1.59}, "bader_charge_e": -0.87, "bader_charges_e": {"O1": -1.15, "P2": 2.53, "F3": -0.68, "F4": -0.78, "F5": -0.78}, "work_function_eV": {"clean": 5.37, "with_it": 5.98}, "d_band_centre_of_the_bonded_atoms_when_clean_eV": -1.69, "largest_move_of_a_slab_atom_Å": 0.09, "wavenumbers_cm-1": "210i 38 103 106 160 207 236 240 307 395 418 526 612 784 791", "structure_Å": "O1 0.00 0.00 1.62; P2 0.04 1.65 1.86; F3 0.13 3.65 1.95; F4 -1.13 1.74 2.92; F5 1.23 1.65 2.92; Rh(s) -1.38 -0.50 0.09; Rh(s) 1.38 -0.51 0.08; Rh(s) -1.34 2.18 -0.03; Rh(s) 1.36 2.17 -0.04"}}, "notes": ["In RPBE the reactant lies above the free molecule at this structure, so that method's rates here mean little.", "No barrier was sought between the gas and its adsorbed state."], "run_times": ["a search for a fragment's poses with the learned potential PET-MAD (85 atoms): 1,058 s on 16 vCPUs (Intel Xeon).", "a search for a step's saddles with the learned potential PET-MAD (85 atoms): 836 s on 16 vCPUs (AMD EPYC).", "rev-vdW-DF2 search for a saddle and its ends in our DFT code, with the learned potential PET-MAD choosing the steps, 2 runs (85 atoms): 856 to 1,183 s each on 16 vCPUs (AMD EPYC, Intel Xeon).", "rev-vdW-DF2 relaxation of a slab in our DFT code (80 atoms): 67 s on 16 vCPUs (Intel Xeon).", "rev-vdW-DF2 single point on a slab in our DFT code, with a search for lower electronic states, 3 runs (80 to 85 atoms): 36 to 509 s each on 16 vCPUs (AMD EPYC).", "r²SCAN+rVV10 single point on a slab in our DFT code, with a search for lower electronic states, 2 runs (80 to 85 atoms): 157 to 354 s each on 16 vCPUs (AMD EPYC, Intel Xeon).", "optB88-vdW single point on a slab in our DFT code, with a search for lower electronic states, 2 runs (80 to 85 atoms): 129 to 208 s each on 16 vCPUs (Intel Xeon).", "RPBE single point on a slab in our DFT code, with a search for lower electronic states, 2 runs (80 to 85 atoms): 69 to 153 s each on 16 vCPUs (AMD EPYC, Intel Xeon).", "searches for saddles and their ends with a learned potential, and not DFT (85 atoms): 10 s on one shared H100.", "rev-vdW-DF2 force constants of an adsorbate by finite differences in our DFT code (85 atoms): 727 s on 16 vCPUs (Intel Xeon)."]}